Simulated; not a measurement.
{"formula": "TiNbVMo", "space_group": "F-43m", "property": "orbital make-up of the electronic states", "method": {"name": "r²SCAN, with Löwdin's projections of the states", "program": "our DFT code", "known_error": "In our tests on 61 crystals, our DFT code and VASP agreed within 0.05 eV on a centre and 1 point on a share nine times in ten, but another choice of orbitals often changes a share by 10 to 60% of itself, and typically moves a centre by 0.1 eV, or by 0.3 for an early metal's d and 0.7 for a metal's p."}, "notes": ["Our DFT code projects the states on free atoms' orbitals, made orthogonal by Löwdin's method, and our own script averages over energy, so counts and shares are approximate.", "A shell's centre is the mean energy of the middle 80% of its filled states, over all its element's atoms, and its marks are the means around their 10% and 90% points. Its count includes its share of the bonds, so a formally empty shell has one too.", "Energies are from the Fermi level, and states are counted down to −17 eV. A shell may have gaps between its marks, so its centre is a mean and needn't be a level. Weight in a distant band can pull a mark far out, and the centre too.", "Densities of states are of both spins, and are converged to about 5%, except beside narrow peaks and in dips. Those at the Fermi level are averaged over about 0.1 eV, so beside a steep edge they take in its tail.", "The rest of the states lies in shells that aren't named, such as most elements' outer s, or in no orbital, as between the atoms. Most metals' empty p shells aren't projected on, so their neighbours' counts and shares take in part of that weight.", "The remaining notes are on the crystal's structure and ground state.", "A non-collinear magnetic order, of which none was calculated, may be lower.", "r²SCAN can give a metal moments that are too large, or that the real one lacks, and can choose the wrong order."], "caution": "The crystal's structure or ground state is in some doubt; see the notes after the results.", "structure": {"cell": {"a": 6.379}, "sites": [["Ti", "4a", 0, 0, 0], ["Nb", "4b", 0.5, 0.5, 0.5], ["V", "4c", 0.25, 0.25, 0.25], ["Mo", "4d", 0.75, 0.75, 0.75]], "relaxed_in": "r²SCAN", "starting_structure": "a calculated one from the Alexandria database"}, "values": {"filled_shells": {"Ti 3d": {"electrons_per_atom": 2.8, "centre_eV": -1.48, "lower_mark_eV": -3.1, "upper_mark_eV": -0.3}, "Nb 4d": {"electrons_per_atom": 4.4, "centre_eV": -1.96, "lower_mark_eV": -3.4, "upper_mark_eV": -0.6}, "V 3d": {"electrons_per_atom": 3.8, "centre_eV": -1.46, "lower_mark_eV": -3.0, "upper_mark_eV": -0.4}, "Mo 4d": {"electrons_per_atom": 5.4, "centre_eV": -1.79, "lower_mark_eV": -3.3, "upper_mark_eV": -0.5}}, "states_at_the_fermi_level_per_eV_per_atom": 0.84, "mean_states_per_eV_per_atom_in_ranges_from_the_fermi_level": {"−1.5 to 0 eV": 1.39, "−0.3 to 0 eV": 0.86, "0 to 0.3 eV": 0.71, "0 to 1.5 eV": 0.72}, "shares_at_the_fermi_level_percent": {"V 3d": 23, "Ti 3d": 20, "Mo 4d": 19, "Nb 4d": 18, "the rest": 19}, "states_at_the_fermi_level_per_eV_per_atom_of_its_element": {"Ti 3d": 0.68, "Nb 4d": 0.59, "V 3d": 0.79, "Mo 4d": 0.64}}, "ground_state": {"method": "r²SCAN", "program": "our DFT code", "energy_above_hull_meV_per_atom": 27, "magnetic_order": "antiferromagnetic"}, "notes_on_the_results": {"notes": ["Within 1.5 eV of the Fermi level the density of states, per eV and atom and averaged over about 0.1 eV, is highest (1.79) at −0.60 eV. It stays above half of that from −1.98 to −0.23 eV, which reaches beyond those 1.5 eV. Within 1.5 eV of the Fermi level it is lowest (0.46) at +1.40 eV.", "The remaining notes are on the crystal's structure and ground state.", "In its magnetic order, a distortion strains the crystal by up to 1.1% and shifts atoms by up to 0.01 Å, which is averaged out in the structure that is given."]}, "run_times": {"this_property": ["Our DFT code, r²SCAN single point with density of states (8 atoms, 9×9×9 k-mesh, 17×17×17 k-mesh for the density of states, spin-polarised): 39 s on 16 vCPUs (AMD EPYC)."]}}